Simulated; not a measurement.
{"step": "SiH3N(CH3)2* → SiH2N(CH3)2* + H*", "covered_by": "N(CH3)2*, 5 in the cell, or 3.7 a nm²", "face": "C54-TiSi₂(111)", "about": "Part of a network of reactions for the thermal atomic layer deposition of TiSi2 on itself. The slab was cut from the crystal at rev-vdW-DF2's lattice (a = 4.805, b = 8.267, c = 8.541 Å), and is 6.9 Å thick, with its lowest 42% of atoms held and Si outermost. In rev-vdW-DF2 it had the lowest surface energy of 26 endings of 9 low-index faces that aren't polar, each in its smallest cell, at chemical potentials midway between those of the film's equilibria with its two neighbouring solids. In rev-vdW-DF2's tests of this slab with Cl, CO and an adatom, a finer k-mesh than the energies' moved an energy of adsorption by up to 0.01 eV (1.1%), a wider cell (where the site was the same) by 0.006 eV (0.5%), and more held layers by 0.04 eV (3.5%), where the percentages are of those energies' mean size. The film is taken to be this form of the crystal, though it may grow in another, or be amorphous.", "method": "Plane-wave PAW DFT in our DFT code. rev-vdW-DF2 made the structures and vibrations, from starts that learned potentials proposed, and r²SCAN+rVV10, optB88-vdW and RPBE are single points on those structures. optB88-vdW is close kin to rev-vdW-DF2, so their agreement shows little. RPBE has no dispersion, so it binds large fragments too weakly, to the slab and to each other. A star marks what is adsorbed. Energies are electronic, with no zero-point energy unless they say so. PET-MAD ran with D3 dispersion. The slab is Ti24Si48, with its lowest 30 atoms held, in a cell of 1.36 nm² by 25 Å, with a dipole correction. Its k-mesh is 2×2 shifted for structures and 3×3 for energies, which are extrapolated from a Gaussian smearing of 0.2 eV. Each energy had a search for lower electronic states. rev-vdW-DF2's also tested for a magnet, and the other methods have spin only where it found one. In a bond or a structure the slab's atoms are marked (s) and the layer's (l), and z is from the slab's highest atom under the layer alone. Atoms count as bonded within 1.22 times the sum of their covalent radii plus 0.1 Å, and hollows of different stacking aren't told apart. Wavenumbers are with the slab held still, so by the reduced mass the stretch of a bond to one of its atoms is too low, by up to about half where that atom is much the lighter. The layer is held still too, so the stretch of a heavy atom's bond to one of its light atoms can be several times too low. The layer's copies are spectators, and whatever the equation names is added to them. Every structure has that same count, which stay whole on the slab but are arranged anew, and its energy is taken against the layer alone, as its own search arranged it, which needn't be the lowest way. What is added can squeeze the spectators into the rest of a small cell, which can cost more than on a wide face at this coverage. Only a metal atom that is added, bare or in a complex, may bond to spectators, and not if one of its ligands is their like. Any other bond to one counts as another species, and so as another step. Whether such a layer would form, or last at a process's temperature, isn't tested here. Each reactant and product is at its lowest found, in a cell of its own with the whole layer. But SiH3N(CH3)2* was sought by landing the free molecule, so a lower form may lie behind a barrier. A path may pass through such a form, and the values still count from the given one.", "the_layer_alone_in_rev-vdW-DF2": {"copies_by_their_bonds": {"N to 1 Si and 1 Ti": 3, "N to 1 Si": 2}}, "search": "The learned potential PET-MAD began 18 scans and 40 guesses with the bonds half made, tried tops in 64 further arrangements of the spectators, and refined the lowest. DFT tried 3 of its lowest paths, and a lower one may exist. Moves between sites, of the spectators too, are taken to be faster than the step.", "known_errors": ["Against 15 barriers of small molecules on Ru, Rh, Ir and NiAl, derived from measurements (three are those of functionals that match molecular beams, one of them RPBE), the mean absolute error was 0.41 eV (46% of the mean size) in rev-vdW-DF2, 0.50 (55%) in r²SCAN+rVV10, 0.35 (39%) in optB88-vdW and 0.16 (18%) in RPBE. On average rev-vdW-DF2 put the 7 from the gas 0.56 eV (77%) too low, the 5 splittings on the surface 0.29 eV (31%) too low and the 3 recombinations 0.28 eV (22%) too high. In rev-vdW-DF2, 29 differences between them of over 0.2 eV (0.87 on average) were 58% off, and 86% had the right sign. So rev-vdW-DF2 missed our pass mark (0.2 eV and 25%, with differences under 50% off and 85% right in sign). RPBE met it. Trends between faces are barely tested. No measured case had a halogen, a precursor or a large ligand, or was on Mo or a silicide.", "That check is of clean faces. Among spectators only two values were checked, water's binding among O on Ru and CO's barrier to burning among O on Rh (with 0.44 of a layer, against the measured 0.5), and the mean absolute error was 0.18 eV (20% of the mean size) in rev-vdW-DF2, 0.33 (37%) in r²SCAN+rVV10, 0.18 (21%) in optB88-vdW and 0.27 (30%) in RPBE. These are too few for a pass.", "A lower arrangement may exist. A fragment that is no step's reactant has seldom had such a start.", "Of 161 random states and tops on covered faces, a search twice as long from another seed found one lower by over 0.1 eV for 29 (18%), by 1.12 eV at most, and only a higher one for 25. It found one for 1 of the 2 that had none.", "In 14 random cases with no spin in the narrower cells, VASP's r²SCAN+rVV10 gave the saddles' heights over their two ends within 0.008 eV of this program's on average (1.0% of their mean size), and 0.04 eV at worst."], "outcome": "The top is a saddle that was converged on DFT's forces, with a negative curvature along its mode. DFT relaxations from its two sides gave the structures before and after it. Those could stop at 0.05 eV/Å, so either may be a shelf and no true minimum.", "top_above_the_reactants_eV": {"covered": {"rev-vdW-DF2": 0.51, "r²SCAN+rVV10": 0.58, "optB88-vdW": 0.64, "RPBE": 1.31, "range": "0.80 eV, 105% of their mean size (0.13 eV without RPBE)"}, "clean": {"rev-vdW-DF2": 0.02, "r²SCAN+rVV10": 0.01, "optB88-vdW": 0.03, "RPBE": 0.01}}, "top_above_the_free_molecule_eV": {"covered": {"rev-vdW-DF2": 0.1, "r²SCAN+rVV10": 0.15, "optB88-vdW": 0.09, "RPBE": 1.58, "range": "1.49 eV, 310% of their mean size (0.06 eV without RPBE)", "signs": "agree"}, "clean": {"rev-vdW-DF2": -1.01, "r²SCAN+rVV10": -1.1, "optB88-vdW": -0.92, "RPBE": 0.0}}, "rise_of_the_top_from_the_clean_face_eV": {"rev-vdW-DF2": 1.11, "r²SCAN+rVV10": 1.25, "optB88-vdW": 1.01, "RPBE": 1.58, "range": "0.57 eV, 46% of their mean size (0.24 eV without RPBE)", "signs": "agree"}, "rates": {"about": "By transition-state theory, at kT/h over the highest in free energy of the top and the two sides, with no tunnelling, diffusion or count of equivalent paths. Where two fragments meet, a constant is per site, and is to be multiplied by both coverages. The adsorbate's atoms vibrate harmonically on a rigid slab, with imaginary modes and those under 50 cm⁻¹ raised to that, which understates the entropy of what is loosely bound. They leave out the layer's own vibrations and the entropy of its arrangements. The products apart have no energy here, so no rise to them is counted.", "°C": [200, 300, 400], "forward": {"rev-vdW-DF2_zero_point_change_to_the_top_eV": -0.05, "rev-vdW-DF2_prefactor_over_the_top_at_300_°C_per_s": "1.4e+10", "log10_rate_constant_per_s": {"rev-vdW-DF2": [5.4, 6.2, 6.7], "r²SCAN+rVV10": [4.6, 5.5, 6.2], "optB88-vdW": [3.9, 5.0, 5.7], "RPBE": [-3.2, -0.9, 0.7], "range": [8.6, 7.1, 6.0], "range_without_RPBE": [1.5, 1.2, 1.0]}}, "from_the_gas": {"about": "Of an ideal gas that is trapped at every collision, and then either leaves or takes this step, on 15 sites a nm². It assumes a free way to where the path begins, which may be a ready hole in the layer, so the real chance may be orders of magnitude lower.", "collisions_per_site_and_s_at_10_Pa": [9300.0, 8500.0, 7800.0], "log10_chance_per_collision_if_the_way_in_is_free": {"rev-vdW-DF2": [-7.2, -6.9, -6.7], "r²SCAN+rVV10": [-7.7, -7.4, -7.1], "optB88-vdW": [-7.1, -6.8, -6.6], "RPBE": [-22.9, -19.9, -17.7], "range": [15.8, 13.1, 11.1], "range_without_RPBE": [0.6, 0.6, 0.5]}}}, "in_rev-vdW-DF2": {"apart": {"SiH3N(CH3)2*": "it lies clear of the slab", "H*": "H to 1 Si and 1 Ti"}, "along_the_path": {"before": {"eV_against_the_top_on_the_structures_mesh": -0.04, "parting_Si10–H11_Å": 1.72, "bonded": "N to 1 Si; Si to 2 Si and 2 Ti; H to 1 Ti (×2)"}, "top": {"eV_against_the_top_on_the_structures_mesh": 0.0, "parting_Si10–H11_Å": 2.05, "bonded": "N to 1 Si; Si to 2 Si and 2 Ti; H to 1 Ti (×2)"}, "after": {"eV_against_the_top_on_the_structures_mesh": -0.19, "parting_Si10–H11_Å": 3.15, "bonded": "N to 1 Si; Si to 2 Si and 2 Ti; H to 1 Si and 1 Ti; H to 1 Ti"}}, "at_the_top": {"bonds_to_the_slab_Å": {"N5–Si(s)": [1.98], "Si10–Si(s)": [2.52, 2.54], "Si10–Ti(s)": [2.54, 2.79], "H11–Ti(s)": [1.8], "H13–Ti(s)": [2.0]}, "own_bonds_Å": {"C1–N5": 1.47, "N5–C6": 1.47, "N5–Si10": 1.92, "Si10–H12": 1.5, "Si10–H13": 1.59}, "bader_charge_e": -0.95, "bader_charges_e": {"C1": 0.3, "N5": -1.48, "C6": 0.29, "Si10": 1.55}, "work_function_eV": {"the_layer_alone": 3.29, "with_it": 3.28}, "wavenumbers_cm-1": "462i 99 135 161 193 205 215 233 275 331 358 390 498 586 670 735 792 889 1025 1067 1097 1131 1139 1207 1377 1400 1416 1427 1434 1447 1552 1603 2121 2902 2908 2964 2975 3001 3038", "to_the_nearest_spectators_Å": ["H2–H(l) 2.05", "H3–H(l) 2.21", "H11–N(l) 2.52"], "structure_Å": "C1 0.00 0.00 2.54; H2 -0.24 0.95 3.04; H3 -0.87 -0.31 1.95; H4 0.21 -0.76 3.31; N5 1.16 0.17 1.66; C6 2.32 0.71 2.39; H7 2.64 0.01 3.18; H8 3.15 0.88 1.69; H9 2.06 1.68 2.85; Si10 1.56 -1.42 0.65; H11 -0.40 -2.01 0.53; H12 1.91 -2.25 1.84; H13 2.99 -0.91 0.19; Si(s) 0.89 0.89 -0.16; Ti(s) 2.75 -0.77 -1.79; Ti(s) -0.17 -1.61 -1.20; Si(s) 1.82 -3.27 -1.04; H(l) -0.03 2.94 2.63; H(l) -3.02 -0.70 1.60; N(l) -1.47 -3.97 1.70"}}, "notes": ["SiH3N(CH3)2* is bound differently on the clean face (N to 1 Si; Si to 1 Si and 1 Ti; H to 1 Ti), so the two faces' values are of unlike states.", "In RPBE the reactant lies above the free molecule at this structure, so barriers and rates from that state mean little there."], "doubts": ["The barrier to getting through the layer from the gas has no estimate here, and may be what limits this step.", "Some of these results are doubtful; see the notes after them."], "notes_on_the_results": {"doubts": ["In rev-vdW-DF2 1 of 5 starts of SiH3N(CH3)2* didn't stay as they were. The lowest of those bonded to a spectator, or changed or pushed off one, 0.36 eV above the given state.", "On PET-MAD 9 of 56 starts of SiH3N(CH3)2* broke up, so it may split where it reaches the slab, as most of those starts put it in a ready hole in the layer. Its state is only the lowest that stayed whole.", "In rev-vdW-DF2 1 of 5 starts of SiH3N(CH3)2* on the clean face didn't stay as they were. The lowest of those became SiH2N(CH3)2* + H*, 0.27 eV above the given state, which may be short-lived."]}, "run_times": ["a search for a fragment's layers with the learned potential PET-MAD (180 atoms): 5,243 s on 16 vCPUs (AMD EPYC).", "anneals by molecular dynamics, and relaxations with a learned potential, and not DFT (117 atoms): 127 s on one shared H100.", "relaxations with a learned potential, and not DFT (117 atoms): 2 s on one shared H100.", "rev-vdW-DF2 relaxation of a slab in our DFT code, 5 runs (117 atoms): 136 to 248 s each on 16 vCPUs (AMD EPYC).", "rev-vdW-DF2 single point on a slab in our DFT code, with a search for lower electronic states, 3 runs (117 to 130 atoms): 78 to 271 s each on 16 vCPUs (AMD EPYC, Intel Xeon).", "a search for a fragment's poses with the learned potential PET-MAD (85 atoms): 1,448 s on 16 vCPUs (AMD EPYC).", "a search for a step's saddles with the learned potential PET-MAD, 2 runs (85 to 130 atoms): 669 to 2,200 s each on 16 vCPUs (AMD EPYC).", "a search for a fragment's poses among spectators with the learned potential PET-MAD (130 atoms): 1,980 s on 16 vCPUs (Intel Xeon).", "rev-vdW-DF2 search for a saddle and its ends in our DFT code, with the learned potential PET-MAD choosing the steps (130 atoms): 595 s on 16 vCPUs (AMD EPYC).", "r²SCAN+rVV10 single point on a slab in our DFT code, with a search for lower electronic states, 2 runs (117 to 130 atoms): 179 to 294 s each on 16 vCPUs (AMD EPYC, Intel Xeon).", "optB88-vdW single point on a slab in our DFT code, with a search for lower electronic states, 2 runs (117 to 130 atoms): 63 to 64 s each on 16 vCPUs (AMD EPYC).", "RPBE single point on a slab in our DFT code, with a search for lower electronic states, 2 runs (117 to 130 atoms): 43 to 45 s each on 16 vCPUs (AMD EPYC).", "rev-vdW-DF2 force constants of an adsorbate by finite differences in our DFT code, 3 runs (130 atoms): 360 to 699 s each on 16 vCPUs (AMD EPYC)."]}